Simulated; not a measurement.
{"formula": "Tl3SbO7", "space_group": "Cmcm", "property": "band gap", "method": {"name": "HSE06, without phonons or spin–orbit coupling, but for the values that name the coupling", "program": "dft", "known_error": "In our tests on 31 oxides and halides of Zn, Cd, Ga, In, Ge, Sn or Sb, HSE06's gap was nearly always narrower than the measured one, by 0.55 eV on average."}, "notes": ["The change that spin–orbit coupling makes to the gap is from HSE06 made self-consistent with it.", "Coordinates of k are in the reciprocal axes of the conventional cell."], "caution": "The crystal's structure or ground state is in some doubt; see the notes after the results.", "values": {"band_gap_eV": 0.3, "gap_type": "indirect", "valence_top_at": "zone-boundary point k = (0, 1, 0)", "conduction_bottom_at": "Γ", "least_direct_gap_eV": 0.44, "least_direct_gap_at": "Γ", "band_gap_with_spin_orbit_eV": 0.3, "least_direct_gap_with_spin_orbit_eV": 0.44}, "structure": {"cell": {"a": 7.396, "b": 10.563, "c": 7.477}, "sites": [["Tl", "4a", 0, 0, 0], ["Tl", "8g", 0.2393, 0.2635, 0.25], ["Sb", "4b", 0, 0.5, 0], ["O", "4c", 0, 0.1398, 0.25], ["O", "4c", 0, 0.4477, 0.25], ["O", "4c", 0, 0.874, 0.25], ["O", "16h", 0.1965, 0.3737, 0.523]], "relaxed_in": "r²SCAN", "starting_structure": "a calculated one from the Alexandria database"}, "ground_state": {"method": "r²SCAN", "program": "dft", "energy_above_hull_meV_per_atom": 5, "band_gap_eV": 0.0, "band_gap_with_spin_orbit_eV": 0.0, "magnetic_order": "none"}, "notes_on_the_results": {"notes": ["The remaining notes are on the crystal's structure and ground state.", "The ground state's bands, in r²SCAN, touch or overlap only slightly, and that functional can close a real gap."]}, "run_times": {"this_property": ["HSE06 single point with band energies, 6 runs (22 atoms): from 22 s (3×3×3 k-mesh, bands at 5 k-points) to 55 s (64 k-points, bands at 4 k-points) on 16 vCPUs, summing to 3.3 min.", "HSE06+SOC single point with band energies, 2 runs (22 atoms, 36 k-points): 1.8 min (bands at 1 k-point) and 2.6 min (bands at 5 k-points) on 32 vCPUs (AMD EPYC).", "Together these used 3.2 vCPU-hours."]}}